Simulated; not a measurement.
{"formula": "C12H14O6", "space_group": "P2_1/c", "property": "refractive index and optical absorption", "method": {"name": "r²SCAN+rVV10 by independent particles, moved to HSE06's gap, without excitons, local fields, phonons or spin–orbit coupling", "program": "dft", "known_error": "In our tests on three crystals of molecules or rare-gas atoms the refractive index was 6 to 9% too high, partly because their relaxed cells are denser than the measured ones."}, "notes": ["Local fields, which are strong in a molecule or a molecular ion, would lower the index most along its bonds, and can halve the birefringence, though they hardly changed a carbonate's.", "The onsets rest on HSE06's gap, which is too narrow in such crystals, and leave out excitons, which lower a real edge and so take back much of that error, or reverse it. In our two tests, that gap lay 0.3 and 0.4 eV above the measured edge of absorption.", "Coordinates of k are in the reciprocal axes of the conventional cell.", "The remaining notes are on the crystal's structure and ground state.", "In a crystal of molecules, the gap in r²SCAN+rVV10 was typically 35 to 45% narrower than by G₀W₀ in our tests."], "caution": "Some of these results are doubtful; see the notes after them.", "values": {"refractive_index_at_long_wavelengths": 1.74, "electronic_permittivity": 3.04, "refractive_index_at_589_nm": 1.81, "refractive_index_at_589_nm_by_polarisation": {"nearly perpendicular to the bc plane": 1.63, "along b": 1.83, "at 4° from c": 1.97}, "birefringence_at_long_wavelengths": 0.265, "birefringence_at_589_nm": 0.34, "abbe_number": 11, "onset_of_direct_absorption_at_1_per_μm_eV": 3.21, "onset_above_band_gap_eV": 0.04, "onset_of_direct_absorption_at_10_per_μm_eV": 3.21, "direct_absorption_at_589_nm_per_μm": 0, "efficiency_of_an_ideal_solar_cell_0.5_μm_thick_by_direct_absorption_percent": 1.8}, "structure": {"cell": {"a": 3.815, "b": 15.617, "c": 9.551, "beta": 105.51}, "sites": [["C", "4e", 0.0279, 0.0046, 0.3048], ["C", "4e", 0.0309, 0.0052, 0.1498], ["C", "4e", 0.1425, 0.0638, 0.933], ["C", "4e", 0.1802, 0.0705, 0.0815], ["C", "4e", 0.3113, 0.7347, 0.7939], ["C", "4e", 0.4815, 0.2053, 0.0902], ["H", "4e", 0.0868, 0.731, 0.2206], ["H", "4e", 0.1707, 0.0585, 0.4887], ["H", "4e", 0.202, 0.6816, 0.8434], ["H", "4e", 0.256, 0.1118, 0.8765], ["H", "4e", 0.2469, 0.2367, 0.0161], ["H", "4e", 0.3432, 0.6803, 0.4742], ["H", "4e", 0.4886, 0.7083, 0.7323], ["O", "4e", 0.1374, 0.0525, 0.6493], ["O", "4e", 0.2024, 0.0662, 0.3875], ["O", "4e", 0.3565, 0.1359, 0.1627]], "relaxed_in": "r²SCAN+rVV10", "starting_structure": "a measured one from the Crystallography Open Database"}, "ground_state": {"method": "r²SCAN+rVV10", "program": "dft", "energy_above_hull_meV_per_atom": 189, "magnetic_order": "none"}, "notes_on_the_results": {"notes": ["Every transition is moved up by 0.77 eV, which makes the least direct gap 3.21 eV, as in HSE06. The band gap in HSE06 is 3.17 eV, and without phonons nothing is absorbed between the two.", "The transition across r²SCAN+rVV10's least direct gap, at a point near k = (0.23, 0, 0.05), is weak: its Kane energy 2|p|²/m is 0.46 eV, as a mean over polarisations. Several states lie at each end, and the Kane energy is summed over those at one end. The first transition at that point whose mean Kane energy is 1 eV or more lies 1.47 eV higher. But absorption is strong just above that gap, so the transition across the least direct gap doesn't describe the edge.", "Some polarisation reaches 1 per μm at 3.21 eV, but from 3.57 to 4.53 eV none does, and only at 4.87 eV do they all. The first polarisation lies at 21° from c and the last at 6° from a, 60° apart. In between, the strongest absorption falls back to 0.00 per μm, at 3.68 eV.", "Up to 10 eV, the mean ε₂, smoothed by 0.1 eV, has 6 peaks, of which the lowest in energy and the most prominent are 3.2 at 3.3 eV, 2.8 at 4.8 eV, 1.9 at 5.7 eV and 2.3 at 6.9 eV.", "Sunlight (AM1.5G) offers 1.1 mA/cm² above the band gap of 3.17 eV, of which a film 500 nm thick on a mirror, with no reflection at its front, absorbs 0.7. With only the radiative loss of a perfect absorber with that gap, a film's efficiency would be 1.8%.", "A weaker band lies below the main absorption, and the onset at 1 per μm may be either's.", "The remaining notes are on the crystal's structure and ground state.", "Its volume ends 6% smaller than in the measured structure from which it began. The calculation leaves out thermal and zero-point expansion."]}, "run_times": {"this_property": ["HSE06 single point with band energies (64 atoms, 20 k-points, bands at 7 k-points): 24 s on 32 vCPUs (AMD EPYC).", "r²SCAN+rVV10 single point with independent-particle optics (64 atoms, 32 k-points, 240 bands, k·p interpolation between the k-points): 42 s on 16 vCPUs (AMD EPYC).", "r²SCAN+rVV10 single point with independent-particle optics (64 atoms, 32 k-points, 1 k-point for the optics, 81 empty bands): 28 s on 16 vCPUs (AMD EPYC).", "Together these used 31 vCPU-minutes."]}}